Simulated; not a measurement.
{"formula": "Eu2W3O12", "space_group": "C2/c", "property": "relaxed structure and ground state", "method": {"name": "r²SCAN+rVV10", "program": "dft", "spin_orbit_shift_from": {"band gap": "r²SCAN+rVV10+SOC", "formation energy": "r²SCAN+rVV10+SOC"}, "in_general": "The crystal is relaxed with density functional theory in a plane-wave PAW code, using r²SCAN+rVV10, with spin. That is r²SCAN, a meta-GGA functional, with the nonlocal rVV10 term for dispersion forces. DFT starts from a learned potential's guess (PET-MAD or PET-OMat) where that lies near the starting structure, and from the starting structure too where the guess goes far. A few collinear magnetic orders are tried wherever a moment survives, and the relaxation keeps the starting symmetry unless such an order lowers it. All this is at 0 K, for perfectly ordered crystals, without zero-point energy, spin–orbit coupling or a Hubbard U.", "caveats": ["r²SCAN puts Eu's filled 4f levels too high, which narrows the gap of a compound of divalent Eu or closes it, and its volume can be 5% too small. It also binds trivalent Eu too weakly, by about 0.6 eV for each Eu atom beyond its usual error, in our test against measurement."]}, "notes": ["r²SCAN puts Eu's filled 4f levels too high, which narrows the gap of a compound of divalent Eu or closes it, and its volume can be 5% too small. It also binds trivalent Eu too weakly, by about 0.6 eV for each Eu atom beyond its usual error, in our test against measurement."], "caution": "Some of these results are doubtful; see the notes after them.", "structure": {"cell": {"a": 7.625, "b": 11.312, "c": 11.439, "beta": 109.3}, "sites": [["Eu", "8f", 0.1652, 0.1237, 0.0933], ["W", "4e", 0, 0.8684, 0.25], ["W", "8f", 0.1468, 0.3916, 0.5558], ["O", "8f", 0.0552, 0.2833, 0.4427], ["O", "8f", 0.0544, 0.4649, 0.9177], ["O", "8f", 0.1244, 0.2108, 0.8906], ["O", "8f", 0.1365, 0.0439, 0.4546], ["O", "8f", 0.1711, 0.0415, 0.7231], ["O", "8f", 0.2274, 0.3136, 0.6992]], "relaxed_in": "r²SCAN+rVV10", "starting_structure": "a measured one from the Crystallography Open Database", "before_relaxation": {"space_group": "C2/c", "cell": {"a": 7.676, "b": 11.463, "c": 11.396, "beta": 109.63}, "sites": [["Eu", "8f", 0.1662, 0.1232, 0.0934], ["W", "4e", 0, 0.8682, 0.25], ["W", "8f", 0.1452, 0.3935, 0.5507], ["O", "8f", 0.052, 0.286, 0.442], ["O", "8f", 0.053, 0.459, 0.923], ["O", "8f", 0.132, 0.208, 0.888], ["O", "8f", 0.141, 0.05, 0.462], ["O", "8f", 0.161, 0.045, 0.721], ["O", "8f", 0.222, 0.32, 0.695]]}}, "values": {"volume_Å3_per_atom": 13.69, "density_g_per_cm3": 7.47, "formation_energy_eV_per_atom": -2.686, "cohesive_energy_eV_per_atom": 6.46, "band_gap_eV": 0.69, "least_direct_gap_eV": 0.71, "formation_energy_with_spin_orbit_eV_per_atom": -2.685, "band_gap_with_spin_orbit_eV": 0.7, "magnetic_order": "ferromagnetic", "net_spin_moment_μB_per_formula_unit": 12.0, "largest_atomic_spin_moment_μB": 5.94}, "measured": ["Measured at an unlisted temperature: a = 7.676 Å, b = 11.463 Å, c = 11.396 Å and β = 109.63° (Templeton and Zalkin, Acta Crystallographica 16, 762, 1963; COD 2310499). The relaxed volume is 1.4% smaller. In the measured cell, the relaxed fractional coordinates put every atom within 0.11 Å of its measured place."], "notes_on_the_results": {"notes": ["Relaxed Eu₂W₃O₁₂: space group C2/c, 34 atoms in the primitive cell, 13.69 Å³ per atom, 7.47 g/cm³", "Neighbours: Eu has 8 O at 2.35 to 2.44 Å [EuO₈ triangular dodecahedron]. W1 has 4 O (2 at 1.76 and 2 at 1.81 Å) [WO₄ tetrahedron, angles 104 to 121°]. W2 has 5 O (4 at 1.75 to 1.86 and 1 at 2.21 Å) [2 more O at 2.98 to 3.01 Å]. O1, O5 and O6 have 1 W at 1.75 to 1.78 Å and 1 Eu at 2.35 to 2.41 Å. O2 has 2 W at 1.86 and 2.21 Å and 1 Eu at 2.40 Å. O3 and O4 have 1 W at 1.81 to 1.85 Å and 2 Eu at 2.36 to 2.44 Å. The shortest W–W distance is 3.28 Å, Eu–W 3.67 Å and Eu–Eu 3.90 Å.", "Formation energy: −2.686 eV per atom, from distorted bcc Eu (space group Cmme, antiferromagnetic in r²SCAN+rVV10), bcc W (space group Im-3m) and O₂ molecules.", "A moment of about 6 μB marks Eu as trivalent, or nearly so. The real trivalent ion has no moment in its ground state, since its orbital moment, which is left out here, cancels its spin. r²SCAN+rVV10 also puts its one empty majority-spin 4f level at or just above the Fermi level, which closes any real gap or makes it far too narrow.", "Magnetism: undecided, since the lowest states are too close to rank with confidence. One has a net moment of 6.0 μB per formula unit, and the results here are for another, which is ferromagnetic, with a net moment of 12.00 μB per formula unit (μ₀M = 0.601 T). The moments within atomic spheres, whose radii are about 0.4 of each atom's shortest bond and so grow with it, are Eu 5.94 μB.", "This is the lowest state found from ten collinear starts. On the structure relaxed from parallel spins, rougher runs with fewer k-points give the states these energies in meV per Eu, by the share of Eu–Eu pairs that are opposed: parallel, 0; all at 3.90 Å, none at 4.03 Å and none at 5.02 Å, +0.2; none at 3.90 Å, all at 4.03 Å and none at 5.02 Å, +0.4; half at 3.90 Å, half at 4.03 Å and half at 5.02 Å, +0.4. In the rougher runs, an opposed order at +0.4 meV per Eu has a gap in r²SCAN+rVV10 that is 0.10 eV wider than parallel spins'. The list leaves out further states, from +0.4 up.", "Band gap (r²SCAN+rVV10): 0.69 eV, indirect, from a point near k = (0.67, 0, −0.11) to a point near k = (0.44, 0, −0.44). Both edges belong to the majority spin. The least direct gap within one spin is 0.71 eV, at a point near k = (0.49, 0.07, −0.28). Here k is in the reciprocal axes of the conventional cell.", "Band gap in r²SCAN+rVV10, with spin–orbit coupling: 0.70 eV, against 0.69 eV without it.", "Spin moments in μB with the coupling (and without it, on the same k-mesh), started from the ground state's own along c: Eu 5.91 (5.94), net 11.95 (12.00) per formula unit. Orbital moments aren't counted.", "In r²SCAN+rVV10 the coupling raises the formation energy by 0.001 eV per atom, to −2.685."], "on_the_method": {"caveats": ["A moment of about 6 μB marks Eu as trivalent, or nearly so. The real trivalent ion has no moment in its ground state, since its orbital moment, which is left out here, cancels its spin. r²SCAN+rVV10 also puts its one empty majority-spin 4f level at or just above the Fermi level, which closes any real gap or makes it far too narrow."]}}, "run_times": {"this_calculation": ["The learned potential PET-OMat, first guess at the structure, which DFT may not use (34 atoms): 14 s on 4 vCPUs (Intel Xeon).", "r²SCAN+rVV10 single point, 18 runs (spin-polarised): from 50 s (34 atoms, 48 k-points, light settings) to 7.1 min (34 atoms, 96 k-points) on 16 vCPUs, summing to 41 min.", "r²SCAN+rVV10 relaxation (34 atoms, 45 k-points, spin-polarised, 11 steps): 8.6 min on 16 vCPUs (AMD EPYC).", "r²SCAN+rVV10 single point with band energies, 2 runs (34 atoms, 96 k-points, spin-polarised): 3.7 min (bands at 118 k-points) and 4.0 min (bands at 35 k-points) on 16 vCPUs.", "r²SCAN+rVV10+SOC single point with band energies (34 atoms, 30 k-points, bands at 17 k-points): 7.4 min on 16 vCPUs (AMD EPYC).", "Together these used 17 vCPU-hours."]}}